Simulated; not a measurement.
{"formula": "Zn2MoO4(SeO3)", "space_group": "P2_1", "property": "Seebeck coefficient against doping and temperature", "of": {"carriers": "electrons"}, "method": {"name": "Boltzmann equation at a constant relaxation time, on r²SCAN's bands with spin–orbit coupling", "program": "The DFT code and BoltzTraP2 26.3.1", "known_error": "In our only tests with gaps over 1 eV in r²SCAN, on three oxides and TiCoSb, whose gaps reach 2.2 eV, it fell short of all 14 measured coefficients, typically by a third. Our checks add no k-points between the lines that a note describes, so a value can occasionally be off by several times what they show, above all where many bands cross near an edge, as in a supercell."}, "notes": ["Each mass is that of one parabolic band with as many electrons and the same conductivity or Seebeck coefficient.", "The values without an axis are for grains of all orientations side by side. In so low a symmetry the axes are the conductivity's principal ones, which are found anew at each doping and temperature.", "While one sign of carrier conducts, the coefficient depends on how the relaxation time changes with energy, and not on its length. The second set of values has scattering in proportion to the density of states, which in doped crystals missed measurements by more, nearly always falling short, and sometimes had the wrong sign.", "Doping only moves the Fermi level in the static crystal's bands, which is crude at 10²¹ per cm³. Phonon drag and polarons are left out, and whether the crystal can be so doped or so heated isn't calculated.", "The remaining notes are on the crystal's structure and ground state.", "In a wide-gap oxide of Ti, V, Nb, Ta, Mo or W, the gap in r²SCAN is typically 0 to 15% below the measured edge of absorption, by our tests."], "caution": "Some of these results are doubtful; see the notes after them.", "structure": {"cell": {"a": 5.146, "b": 8.321, "c": 7.228, "beta": 98.66}, "sites": [["Zn", "2a", 0.0345, 0, 0.2726], ["Zn", "2a", 0.4394, 0.1767, 0.9853], ["Mo", "2a", 0.4272, 0.665, 0.4836], ["Se", "2a", 0.0391, 0.8783, 0.8854], ["O", "2a", 0.1664, 0.3426, 0.9512], ["O", "2a", 0.2043, 0.6993, 0.8799], ["O", "2a", 0.2206, 0.514, 0.5517], ["O", "2a", 0.2522, 0.846, 0.4498], ["O", "2a", 0.2594, 0.9773, 0.0489], ["O", "2a", 0.2946, 0.1869, 0.338], ["O", "2a", 0.478, 0.109, 0.7327]], "relaxed_in": "r²SCAN", "starting_structure": "a measured one from the Crystallography Open Database"}, "values": {"net_doping_per_cm3": [1e+18, 1e+19, 1e+20, 1e+21], "seebeck_coefficient_microvolt_per_K": {"300 K": [-686, -489, -298, -136], "600 K": [-776, -578, -380, -187], "900 K": [-806, -607, -409, -210]}, "seebeck_coefficient_with_scattering_by_density_of_states_microvolt_per_K": {"300 K": [-582, -384, -195, -77], "600 K": [-709, -511, -316, -142], "900 K": [-764, -566, -368, -178]}, "seebeck_coefficient_by_axis_microvolt_per_K": {"best conducting": {"300 K": [-711, -513, -321, -146], "600 K": [-784, -585, -387, -190], "900 K": [-806, -608, -409, -208]}, "second": {"300 K": [-669, -472, -282, -132], "600 K": [-771, -573, -376, -186], "900 K": [-810, -611, -413, -216]}, "third": {"300 K": [-614, -416, -223, -62], "600 K": [-728, -530, -334, -159], "900 K": [-791, -592, -395, -208]}}, "conductivity_over_relaxation_time_1e18_per_ohm_m_s": {"300 K": [0.0059, 0.059, 0.56, 4.5], "600 K": [0.0042, 0.042, 0.41, 3.8], "900 K": [0.0033, 0.033, 0.32, 3.0]}, "conductivity_over_relaxation_time_by_axis_1e18_per_ohm_m_s": {"best conducting": {"300 K": [0.011, 0.11, 1.1, 9.7], "600 K": [0.0087, 0.087, 0.86, 8.1], "900 K": [0.007, 0.069, 0.69, 6.5]}, "second": {"300 K": [0.0042, 0.041, 0.39, 2.8], "600 K": [0.0027, 0.027, 0.26, 2.4], "900 K": [0.0021, 0.021, 0.21, 1.9]}, "third": {"300 K": [0.0027, 0.027, 0.24, 1.1], "600 K": [0.0011, 0.011, 0.11, 0.8], "900 K": [0.00076, 0.0076, 0.075, 0.65]}}, "fermi_level_above_the_conduction_band_bottom_eV": {"300 K": [-0.14, -0.08, -0.02, 0.06], "600 K": [-0.35, -0.23, -0.11, 0.03], "900 K": [-0.57, -0.4, -0.22, -0.02]}, "conductivity_mass_in_electron_masses": {"300 K": [4.8, 4.8, 5.0, 6.2], "600 K": [6.8, 6.8, 6.9, 7.5], "900 K": [8.6, 8.6, 8.7, 9.3]}, "seebeck_mass_in_electron_masses": {"300 K": [4.5, 4.5, 4.7, 5.3], "600 K": [4.5, 4.5, 4.5, 4.3], "900 K": [3.7, 3.7, 3.7, 3.5]}, "highest_power_factor_over_relaxation_time_1e10_W_per_m_K2_s": {"300 K": 8.5, "600 K": 13, "900 K": 13}, "doping_at_that_power_factor_per_cm3": {"300 K": 8e+20, "600 K": 1e+21, "900 K": 1e+21}, "seebeck_coefficient_at_that_power_factor_microvolt_per_K": {"300 K": -151, "600 K": -187, "900 K": -210}, "gap_of_these_bands_eV": 4.15}, "ground_state": {"method": "r²SCAN", "program": "dft", "energy_above_hull_meV_per_atom": 0, "magnetic_order": "none"}, "notes_on_the_results": {"notes": ["The bands have a gap of 4.15 eV, against a gap of 4.16 eV without spin–orbit coupling.", "Within 0.3 eV of their bottom, the conduction bands have minima at Γ (one valley), at the zone-boundary point k = (0, 0.5, 0.5) (one valley, shared by 3 bands of one spin, 0.05 eV higher), at a point near k = (0.04, 0, 0.25) (2 valleys, in one spin–orbit branch, 0.28 eV higher) and at a point near k = (0.06, 0, 0.25) (2 valleys, in one spin–orbit branch, 0.30 eV higher). Here k is in the reciprocal axes of the conventional cell. Valleys with a barrier of under 15 meV between them count as one. Where the coupling parts the spins, a valley that is named for a point may lie beside it. Where two bands cross, the interpolation can make the crossing look like a valley.", "The sums count the calculated bands' states within 1.2 eV of the band edges, with BoltzTraP2's limit on the Fermi function's argument (fd._FD_XMAX) set to 60. For the second set, our script finds the mean squared velocity at each energy in bins of 0.005 meV, on up to eight randomly shifted k-meshes.", "BoltzTraP2 interpolated the bands from 280 k-points that symmetry leaves distinct, and misses further points near the edges by about 1 meV. The crystal's lattice planes lie up to 8.3 Å apart, so each k-point near a band edge was put on a line of 12 across the zone, at right angles to those planes. As a check, the sums were repeated with lines of half as many, and with a Fourier series that is smoother from one line to the next, each time with other random shifts. That changes the given tables of Seebeck coefficients and conductivities by 4% or less, with a coefficient's size taken as at least 86 μV/K and at most 500.", "The highest power factor is sought among the dopings of 10¹⁷ to 10²¹ per cm³ that give the coefficient the carriers' own sign, and leave the Fermi level within 0.5 eV of the gap. At 600 and 900 K it is still rising at one of those limits."]}, "run_times": {"this_property": ["r²SCAN+SOC single point with band energies, 2 runs (22 atoms, 36 k-points): 50 s (bands at 44 k-points) and 57 s (bands at 65 k-points) on 16 vCPUs (AMD EPYC).", "r²SCAN+SOC single point with band energies, 2 runs (22 atoms, 36 k-points): 2.3 min (bands at 104 k-points) and 2.3 min (bands at 105 k-points) on 16 vCPUs (Intel Xeon).", "BoltzTraP2, band interpolation and Boltzmann transport, 3 runs (22 atoms, 44 bands): from 57 s (280 irreducible k-points) to 78 s (150 irreducible k-points) on 4 vCPUs (Intel Xeon), summing to 3.5 min.", "BoltzTraP2, band interpolation and search for valleys (22 atoms, 44 bands, 77 irreducible k-points): 3 s on 4 vCPUs (AMD EPYC).", "Together these used 1.9 vCPU-hours."]}}